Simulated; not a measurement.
{"formula": "SrYIn6", "space_group": "P4/mmm", "property": "electric field gradients and quadrupole couplings", "method": {"name": "r²SCAN", "program": "dft", "known_error": "In our tests on 74 crystals, 83 quadrupole couplings of various elements lay typically 10% from the measured ones, and within 25% four times in five, though small ones can be far off."}, "notes": ["The gradients are for atoms at rest. Vzz is the tensor's principal value of largest size. A coupling is the size of eQVzz/h, for the isotope's tabulated quadrupole moment Q (Stone, IAEA, INDC(NDS)-0833, 2021). A site's number counts its element's sites in the structure's order.", "Spin–orbit coupling is left out, which can move the gradients at and beside In. In our tests it moved some heavy elements' by next to nothing, and Bi's in Bi₂Se₃ by over half."], "caution": "Some of these results are doubtful; see the notes after them.", "values": {"sites": {"Sr": {"Vzz_1e21_V_per_m2": 1.21, "asymmetry": 0.0, "isotope": "87Sr", "quadrupole_coupling_size_MHz": 8.92, "highest_NQR_line_MHz": 1.49}, "Y": {"Vzz_1e21_V_per_m2": -2.07, "asymmetry": 0.0}, "In1": {"Vzz_1e21_V_per_m2": 6.0, "asymmetry": 0.0, "Vzz_axis": "along c", "isotope": "115In", "quadrupole_coupling_size_MHz": 112, "highest_NQR_line_MHz": 18.7}, "In2": {"Vzz_1e21_V_per_m2": 10.9, "asymmetry": 0.0, "Vzz_axis": "along c", "isotope": "115In", "quadrupole_coupling_size_MHz": 204, "highest_NQR_line_MHz": 34.0}, "In3": {"Vzz_1e21_V_per_m2": 9.82, "asymmetry": 0.06, "Vzz_axis": "at right angles to c", "isotope": "115In", "quadrupole_coupling_size_MHz": 183, "highest_NQR_line_MHz": 30.5}}}, "structure": {"cell": {"a": 4.711, "c": 9.425}, "sites": [["Sr", "1a", 0, 0, 0], ["Y", "1b", 0, 0, 0.5], ["In", "1c", 0.5, 0.5, 0], ["In", "1d", 0.5, 0.5, 0.5], ["In", "4i", 0, 0.5, 0.2585]], "relaxed_in": "r²SCAN", "starting_structure": "a calculated one from the Alexandria database"}, "ground_state": {"method": "r²SCAN", "program": "dft", "energy_above_hull_meV_per_atom": 56, "magnetic_order": "none"}, "notes_on_the_results": {"notes": ["By Löwdin's projections, In1's p orbital along the axis of Vzz holds 0.54 electrons, and the two across it 0.65 each on average; In2's p orbital along the axis of Vzz holds 0.56 electrons, and the two across it 0.73 each on average; In3's p orbital along the axis of Vzz holds 0.54 electrons, and the two across it 0.70 each on average. These counts move charge from anions to cations, so they compare only between sites with like neighbours, and to about 0.03 electron. In our tests an imbalance of under 0.2 electron followed the gradient poorly.", "At Sr and Y, a coarser mesh of k-points may change the gradient by up to a quarter, or by 0.04 × 10²¹ V/m² where it is small."]}, "run_times": {"this_property": ["r²SCAN single point with electric field gradients (8 atoms, 1,960 k-points): 10 s on 16 vCPUs (AMD EPYC).", "r²SCAN single point with electric field gradients (8 atoms, 968 k-points): 19 s on 4 vCPUs (AMD EPYC).", "r²SCAN single point (8 atoms, 432 k-points): 18 s on 4 vCPUs (AMD EPYC).", "Together these used 5.1 vCPU-minutes."]}}